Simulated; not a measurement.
{"formula": "LaRu2GeAs", "space_group": "I4mm", "property": "optical response and colour of a metal", "method": {"name": "r²SCAN", "program": "dft", "known_error": "In our tests on 21 metals, its reflectance near 633 nm missed the measured one by 4 percentage points in the median, but by 19 to 28 in copper, TiN and AuAl₂, and in an earlier test by 38 in VN."}, "notes": ["The spectrum is that of independent particles, without local fields or spin–orbit coupling. The free electrons' damping isn't calculated, but taken as 0.1 eV. The transitions between bands are smeared by 0.1 eV, and their lifetimes, which would smooth peaks and dips, are left out.", "A reflectance is a flat surface's at normal incidence, and the colour is that of its mirror reflection in daylight. They and ε are means over polarisations. The film is free-standing and has that mean ε, and the sunlight is AM1.5G. The sphere is far smaller than the wavelength, and a value for a range is a mean over photon energy. The dip is the lowest clear local minimum from 390 to 750 nm, and its place is only rough.", "r²SCAN misplaces the f levels of La, so the transitions from or to them are unreliable.", "The lowest plasmon is taken as the first energy at which ε₁ rises through zero with an ε₂ under 2, or under 5 if that zero is sharp. The strongest peak of energy loss can lie far higher. Over 8 eV ε₁ often grazes zero, so the plasmon can be many eV wide, and another zero could have counted. Its energy hasn't been tested against measurement."], "values": {"unscreened_plasma_energy_of_free_electrons_eV": 3.91, "least_unscreened_plasma_energy_over_polarisations_eV": 3.07, "polarisation_of_plasmon_and_onset": "along c", "lowest_plasmon_eV": 15.55, "interband_onset_eV": null, "reflectance_percent": {"450 nm": 42, "550 nm": 44, "633 nm": 44, "650 nm": 43}, "permittivity_at_633_nm": {"ε1": 10, "ε2": 15}, "dip_in_reflectance": {"wavelength_nm": 400, "reflectance_percent": 38}, "interband_ε2": {"0.5 eV": 17, "0.75 eV": 23, "1 eV": 19, "1.25 eV": 13, "1.5 eV": 13, "2 eV": 16, "3 eV": 11, "5 eV": 9.8}, "colour_CIELAB": {"L*": 73, "a*": 0, "b*": 3, "C*": 3}, "sunlight_absorbed_by_an_opaque_piece_percent": 52, "daylight_through_a_10_nm_film_percent": 27, "width_of_hyperbolic_range_eV": 0.0, "absorption_of_a_small_sphere_in_water_um2_per_um3": {"400 to 700 nm": 14, "700 to 1350 nm": 7.3}, "mean_interband_ε2_from_800_to_2500_nm": 17}, "structure": {"cell": {"a": 4.259, "c": 10.324}, "sites": [["La", "2a", 0, 0, 0], ["Ru", "4b", 0, 0.5, 0.2472], ["Ge", "2a", 0, 0, 0.3626], ["As", "2a", 0, 0, 0.6337]], "relaxed_in": "r²SCAN", "starting_structure": "a calculated one from the Open Quantum Materials Database"}, "ground_state": {"method": "r²SCAN", "program": "dft", "energy_above_hull_meV_per_atom": 15, "magnetic_order": "none"}, "notes_on_the_results": {"notes": ["The free electrons' plasma energy is 3.91 eV (3.1 across c and 5.2 along c). The plasmon is given for light polarised along c, where the crystal conducts best. That polarisation's ε₁ first rises through zero at 1.58 eV, but with an ε₂ of 8.4 that is too damped to count as a plasmon. The lowest zero that is sharp, or has little loss, is the plasmon at 15.55 eV.", "Up to 8 eV, the mean ε₂ of the transitions between bands has local peaks of 24 at 0.8 eV, 18 at 2.1 eV and 13 at 4.2 eV. For light polarised along c, the ε₂ of the transitions between bands is already over 1 at 0.3 eV, the lowest energy that is looked at, so no onset is given. A clear window, in which it stays under 1 just above the plasmon, is looked for only where the plasmon lies under 5 eV.", "At 633 nm, by axis, ε is 14 + 19i across c and 2.0 + 9.4i along c. Depending on the polarisation, it reflects 48% across c and 37% along c, a contrast of 10 points by the unrounded values.", "Between 0.5 and 5 eV, a small sphere of it in water absorbs with its most prominent peak at 3.55 eV, where its cross-section for each volume is 29 μm² per μm³ and ε is 1.0 + 9.5i for the polarisation that absorbs most. By 5 eV that cross-section has risen further, to 43. The sphere's plasmon needs ε₁ near −3.5 and a small ε₂.", "From 0.52 eV to 1.58 eV, ε₁ is negative for one polarisation and positive for another, and that is the widest of several such stretches. But to count as hyperbolic it has to be larger in size than ε₂ in both, and no such range is 0.05 eV wide. Within that stretch it comes nearest at 1.35 eV, where ε is 11 + 16i across c and −5.3 + 8.3i along c."]}, "run_times": {"this_property": ["r²SCAN single point with independent-particle optics (5 atoms, 600 k-points, 87 bands, k·p interpolation between the k-points): 64 s on 4 vCPUs (AMD EPYC)."]}}